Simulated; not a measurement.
{"formula": "DyRhBi", "space_group": "P-62m", "property": "optical response and colour of a metal", "method": {"name": "r²SCAN", "program": "our DFT code", "known_error": "In our tests on 21 metals, its reflectance near 633 nm missed the measured one by 4 percentage points in the median, but by 19 to 28 in copper, TiN and AuAl₂, and in an earlier test by 38 in VN."}, "notes": ["The spectrum is that of independent particles, without local fields or spin–orbit coupling. The free electrons' damping isn't calculated, but taken as 0.1 eV. The transitions between bands are smeared by 0.1 eV, and their lifetimes, which would smooth peaks and dips, are left out.", "A reflectance is a flat surface's at normal incidence, and the colour is that of its mirror reflection in daylight. They and ε are means over polarisations. The film is free-standing and has that mean ε, and the sunlight is AM1.5G. The sphere is far smaller than the wavelength, and a value for a range is a mean over photon energy. The dip is the lowest clear local minimum from 390 to 750 nm, and its place is only rough.", "The 4f electrons of Dy are held in the core, so every transition from or to them is missing.", "The lowest plasmon is taken as the first energy at which ε₁ rises through zero with an ε₂ under 2, or under 5 if that zero is sharp. The strongest peak of energy loss can lie far higher. Over 8 eV ε₁ often grazes zero, so the plasmon can be many eV wide, and another zero could have counted. Its energy hasn't been tested against measurement.", "The remaining notes are on the crystal's structure and ground state.", "A real form can lie above another if it is made at high pressure or temperature. DFT can also misrank two forms, as r²SCAN puts rutile above anatase, and hcp Co above bcc.", "Dy is calculated as trivalent, with its 4f electrons held in the core, so their moment and levels are left out. Its PAW file is pslibrary's, regenerated with an added f projector that was set by agreement with VASP.", "The ground state's values with spin–orbit coupling are our DFT code's without it, plus the changes that VASP finds in r²SCAN, since our DFT code can't add it with our PAW files that hold 4f electrons in the core."], "caution": "The crystal's structure or ground state is in some doubt; see the notes after the results.", "structure": {"cell": {"a": 7.603, "c": 3.966}, "sites": [["Dy", "3f", 0.3985, 0, 0], ["Rh", "1a", 0, 0, 0], ["Rh", "2d", "1/3", "2/3", 0.5], ["Bi", "3g", 0.733, 0, 0.5]], "relaxed_in": "r²SCAN", "starting_structure": "a calculated one from the Materials Project"}, "values": {"unscreened_plasma_energy_of_free_electrons_eV": 2.27, "least_unscreened_plasma_energy_over_polarisations_eV": 1.97, "polarisation_of_plasmon_and_onset": "along c", "lowest_plasmon_eV": 14.65, "interband_onset_eV": null, "reflectance_percent": {"450 nm": 47, "550 nm": 43, "633 nm": 44, "650 nm": 45}, "permittivity_at_633_nm": {"ε1": 7.5, "ε2": 13}, "dip_in_reflectance": {"wavelength_nm": 540, "reflectance_percent": 42}, "interband_ε2": {"0.5 eV": 25, "0.75 eV": 38, "1 eV": 20, "1.25 eV": 19, "1.5 eV": 20, "2 eV": 13, "3 eV": 18, "5 eV": 11}, "colour_CIELAB": {"L*": 72, "a*": 3, "b*": -3, "C*": 4}, "sunlight_absorbed_by_an_opaque_piece_percent": 51, "daylight_through_a_10_nm_film_percent": 30, "width_of_hyperbolic_range_eV": 0.0, "absorption_of_a_small_sphere_in_water_um2_per_um3": {"400 to 700 nm": 11, "700 to 1350 nm": 4.5}, "mean_interband_ε2_from_800_to_2500_nm": 25}, "ground_state": {"method": "r²SCAN", "program": "our DFT code", "energy_above_hull_meV_per_atom": 20, "magnetic_order_without_4f_moments": "none"}, "notes_on_the_results": {"notes": ["The free electrons' plasma energy is 2.27 eV (2.0 across c and 2.8 along c). The plasmon is given for light polarised along c, where the crystal conducts best. That polarisation's ε₁ first rises through zero at 0.33 eV, but with an ε₂ of 35 that is too damped to count as a plasmon. The lowest zero that is sharp, or has little loss, is the plasmon at 14.65 eV.", "Up to 8 eV, the mean ε₂ of the transitions between bands has local peaks of 40 at 0.7 eV and 20 at 2.8 eV. For light polarised along c, the ε₂ of the transitions between bands is already over 1 at 0.3 eV, the lowest energy that is looked at, so no onset is given. A clear window, in which it stays under 1 just above the plasmon, is looked for only where the plasmon lies under 5 eV.", "At 633 nm, by axis, ε is 12 + 13i across c and −1.3 + 13i along c. Depending on the polarisation, it reflects 42% across c and 49% along c, a contrast of 7 points.", "The absorption of a small sphere of it in water has no strong, clear peak between 0.5 and 5 eV, but rises to 45 μm² per μm³ by 5 eV. The sphere's plasmon needs ε₁ near −3.5 and a small ε₂.", "From 3.52 eV to 4.54 eV, ε₁ is negative for one polarisation and positive for another, and that is the widest of several such stretches. But to count as hyperbolic it has to be larger in size than ε₂ in both, and no such range is 0.05 eV wide. Within that stretch it comes nearest at 4.00 eV, where ε is −1.5 + 15i across c and 2.6 + 13i along c.", "The remaining notes are on the crystal's structure and ground state.", "The crystal lies 20 meV per atom above another structure of this formula, one from our own calculations in space group F-43m."]}, "run_times": {"this_property": ["Our DFT code, r²SCAN single point with independent-particle optics (9 atoms, 396 k-points, 87 empty bands): 25 min on 4 vCPUs (AMD EPYC)."]}}